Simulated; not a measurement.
{"series": "Exchange of X in NbX5 with SiH4, giving the hydride and SiH3–X, in the gas", "what_changes": "the ligand X", "about": "These values are gathered from the members' own records, and the series may have further members that aren't given here. A pair of members is compared in the methods that have both. The methods disagree on it if two put it in opposite orders, each by more than any stated margin, and it's otherwise too close to tell if one is within that margin. Signs are counted likewise. A percentage is null where the mean size is within the margin. Agreement between methods doesn't show that they're right.", "quantities": [{"quantity": "the reaction's enthalpy at 298 K, in kJ/mol", "methods_and_checks": ["Single points, in Gaussian bases, on PBE0-D3(BJ) structures, with shared vibrational and spin–orbit terms. CCSD(T) is in a triple-zeta basis, with MP2's correction to quadruple zeta. A member may never have been made. The check that follows covers only the members that are marked as within it. On 30 measured exchange enthalpies (nearly all the mean, per ligand, of replacing all of a centre's halides, methyls or hydrides with HF or water), ωB97M-V is off by a mean of 5 kJ/mol (11%), and passes the marks that were set beforehand."], "members": [{"member": "NbF5 (X = F)", "ωB97M-V": 41.4, "PBE0-D3(BJ)": 46.5, "r²SCAN-D4": 54.5, "ωB97M(2)": 46.2, "CCSD(T)": 34.5}, {"member": "NbCl5 (X = Cl)", "ωB97M-V": 12.1, "PBE0-D3(BJ)": 20.9, "r²SCAN-D4": 30.8, "ωB97M(2)": 23.5, "CCSD(T)": 16.1}, {"member": "Nb(NMe2)5 (X = NMe2, dimethylamido)", "ωB97M-V": 14.5, "PBE0-D3(BJ)": 14.3, "r²SCAN-D4": 27.2, "ωB97M(2)": 24.3, "CCSD(T)": 26.7}, {"member": "Nb(OEt)5 (X = OEt, ethoxo)", "ωB97M-V": 37.4, "PBE0-D3(BJ)": 39.8, "r²SCAN-D4": 45.9, "ωB97M(2)": 43.1, "CCSD(T)": 40.7}], "agreement": {"margin": 4.0, "all methods": {"on_each_member's_sign": {"agree": 4, "disagree": 0}, "on_each_pair's_order": {"agree": 4, "disagree": 2}}, "PBE0-D3(BJ) against ωB97M-V": {"on_each_member's_sign": {"agree": 4, "disagree": 0}, "on_each_pair's_order": {"agree": 4, "disagree": 0, "too_close_to_tell": 2}, "mean_difference": 4.03, "mean_absolute_difference_as_percent_of_the_mean_size": 15.7, "mean_absolute_difference_in_changes_between_members_as_percent_of_their_mean_size": 26.8}, "r²SCAN-D4 against ωB97M-V": {"on_each_member's_sign": {"agree": 4, "disagree": 0}, "on_each_pair's_order": {"agree": 4, "disagree": 0, "too_close_to_tell": 2}, "mean_difference": 13.2, "mean_absolute_difference_as_percent_of_the_mean_size": 50.3, "mean_absolute_difference_in_changes_between_members_as_percent_of_their_mean_size": 28.0}, "ωB97M(2) against ωB97M-V": {"on_each_member's_sign": {"agree": 4, "disagree": 0}, "on_each_pair's_order": {"agree": 4, "disagree": 0, "too_close_to_tell": 2}, "mean_difference": 7.93, "mean_absolute_difference_as_percent_of_the_mean_size": 30.1, "mean_absolute_difference_in_changes_between_members_as_percent_of_their_mean_size": 21.6}, "CCSD(T) against ωB97M-V": {"on_each_member's_sign": {"agree": 4, "disagree": 0}, "on_each_pair's_order": {"agree": 4, "disagree": 0, "too_close_to_tell": 2}, "mean_difference": 3.15, "mean_absolute_difference_as_percent_of_the_mean_size": 25.0, "mean_absolute_difference_in_changes_between_members_as_percent_of_their_mean_size": 52.3}}}, {"quantity": "the saddle point's enthalpy over the separate reactants at 298 K, in kJ/mol", "methods_and_checks": ["Single points, in Gaussian bases, on PBE0-D3(BJ) structures, with shared vibrational and spin–orbit terms. CCSD(T) is in a triple-zeta basis, with MP2's correction to quadruple zeta. A member may never have been made. The check that follows covers only the members that are marked as within it. A check on 9 measured activation energies (of β-hydride elimination from alkyls of B, Al and Ga, and of the decay of SiH4, Si2H6 and GeH4) missed its marks, as only 5 gave a saddle in PBE0. With ωB97M-V added for such saddles, 9 of the same cases give one, and ωB97M-V is off by a mean of 10 kJ/mol (6.3%), and most on Si2H6, whose saddle lies under its products. Its changes between like molecules are 83% off, and too few are clear for a verdict. Any complex of the two reactants isn't calculated here. Where a Lewis acid meets a base such as NH3 or H2O, the barrier from their complex can be higher by 100 kJ/mol or more."], "members": [{"member": "NbF5 (X = F)", "ωB97M-V": 73.7, "PBE0-D3(BJ)": 72.9, "r²SCAN-D4": 71.0, "ωB97M(2)": 76.5, "CCSD(T)": 72.6}, {"member": "NbCl5 (X = Cl)", "ωB97M-V": 70.6, "PBE0-D3(BJ)": 63.5, "r²SCAN-D4": 71.8, "ωB97M(2)": 73.9, "CCSD(T)": 72.5}, {"member": "Nb(OEt)5 (X = OEt, ethoxo)", "note": "In enthalpy the saddle lies below the separate products, so parting those takes more than this barrier. ", "ωB97M-V": 24.6, "PBE0-D3(BJ)": 18.8, "r²SCAN-D4": 24.6, "ωB97M(2)": 26.3}], "agreement": {"margin": 4.0, "all methods": {"on_each_member's_sign": {"agree": 3, "disagree": 0}, "on_each_pair's_order": {"agree": 2, "disagree": 0, "too_close_to_tell": 1}}, "PBE0-D3(BJ) against ωB97M-V": {"on_each_member's_sign": {"agree": 3, "disagree": 0}, "on_each_pair's_order": {"agree": 2, "disagree": 0, "too_close_to_tell": 1}, "mean_difference": -4.57, "mean_absolute_difference_as_percent_of_the_mean_size": 8.1, "mean_absolute_difference_in_changes_between_members_as_percent_of_their_mean_size": 12.8}, "r²SCAN-D4 against ωB97M-V": {"on_each_member's_sign": {"agree": 3, "disagree": 0}, "on_each_pair's_order": {"agree": 2, "disagree": 0, "too_close_to_tell": 1}, "mean_difference": -0.5, "mean_absolute_difference_as_percent_of_the_mean_size": 2.3, "mean_absolute_difference_in_changes_between_members_as_percent_of_their_mean_size": 7.9}, "ωB97M(2) against ωB97M-V": {"on_each_member's_sign": {"agree": 3, "disagree": 0}, "on_each_pair's_order": {"agree": 2, "disagree": 0, "too_close_to_tell": 1}, "mean_difference": 2.6, "mean_absolute_difference_as_percent_of_the_mean_size": 4.6, "mean_absolute_difference_in_changes_between_members_as_percent_of_their_mean_size": 3.3}, "CCSD(T) against ωB97M-V": {"on_each_member's_sign": {"agree": 2, "disagree": 0}, "on_each_pair's_order": {"agree": 0, "disagree": 0, "too_close_to_tell": 1}, "mean_difference": 0.4, "mean_absolute_difference_as_percent_of_the_mean_size": 2.1, "mean_absolute_difference_in_changes_between_members_as_percent_of_their_mean_size": null}}}]}